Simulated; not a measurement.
{"formula": "SrHgO2", "space_group": "R-3m", "property": "relaxed structure and formation energy", "method": {"name": "r²SCAN", "program": "our DFT code", "known_error": "On oxides and halides in our tests, it missed measured formation enthalpies by 0.07 eV per atom and volumes by 1% on average. Its competing phases and elements may have used any of our builds. Put on one zero, their energies agreed within 0.13 meV per atom in nine of ten, but about one magnetic run in fifty ended in another state."}, "notes": ["A learned potential took the relaxation's first steps, and DFT finished it. No distortion of lower symmetry was looked for, except any that an order of spins or orbitals brings, so the crystal may be unstable against one.", "The values with spin–orbit coupling rest on a further run, with no atom moved. All the others leave it out. In our tests on six compounds, our DFT code and VASP differed by 0.01 eV per atom on average in the coupling's effect on the formation energy.", "The hull is built from a list of measured and predicted phases of these elements, in the same method. Most of those were relaxed by a learned potential and then loosely by DFT, which in a few left the potential's cell as it was.", "The formation energy is relative to fcc Sr (ferromagnetic in r²SCAN, unlike the real metal; the moments lower that metal by about 8 meV per Sr atom), solid Hg and O₂ molecules.", "The relaxed crystal is itself among the listed phases, one from the Materials Project.", "The gap in r²SCAN is typically 20 to 30% too narrow, by our tests."], "structure": {"cell": {"a": 3.834, "c": 19.059}, "sites": [["Sr", "3a", 0, 0, 0], ["Hg", "3b", 0, 0, 0.5], ["O", "6c", 0, 0, 0.3969]], "relaxed_in": "r²SCAN", "before_relaxation": {"source": "a measured one from the Crystallography Open Database", "space_group": "P3_221", "cell": {"a": 3.833, "c": 18.99}, "sites": [["Sr", "3a", 0.371, 0, "2/3"], ["Hg", "3b", 0.375, 0, "1/6"], ["O", "6c", 0.003, 0.372, 0.7303]]}}, "values": {"formation_energy_eV_per_atom": -1.85, "energy_above_hull_meV_per_atom": 0, "cohesive_energy_eV_per_atom": 3.84, "band_gap_eV": 2.85, "gap_is_direct": false, "least_direct_gap_eV": 3.3, "density_g_per_cm3": 6.58, "volume_Å3_per_atom": 20.22, "magnetic_order": "none", "formation_energy_with_spin_orbit_eV_per_atom": -1.864, "band_gap_with_spin_orbit_eV": 2.82, "least_direct_gap_with_spin_orbit_eV": 3.22, "dimensions_of_bonding": 3, "is_polar": false, "nearest_neighbours_Å": {"Hg–O": 1.96, "Sr–O": 2.52}, "neighbours": {"Sr": "6 O at 2.52 Å [SrO₆ octahedron, angles 81 to 99°]", "Hg": "2 O at 1.96 Å (180° apart)", "O": "1 Hg at 1.96 Å and 3 Sr at 2.52 Å"}, "shortest_distances_of_other_pairs_Å": {"Sr–Sr": 3.83, "Hg–Hg": 3.83, "Sr–Hg": 3.87}, "lowest_mixture_of_other_formulas": [{"formula": "HgO", "space_group": "Pnma", "share_of_atoms": 0.5, "formation_energy_eV_per_atom": -0.403, "structure_is_from": "the Materials Project"}, {"formula": "SrO", "space_group": "Fm-3m", "share_of_atoms": 0.5, "formation_energy_eV_per_atom": -2.976, "structure_is_from": "the Materials Project"}], "energy_above_that_mixture_meV_per_atom": -161}, "measured": ["Measured at an unlisted temperature, in space group P3_221: a = 3.833 Å and c = 18.990 Å (Soll and Müller-Buschbaum, Journal of the Less Common Metals, 1991; COD 2002576). The relaxed volume is 0.4% larger. The relaxed crystal is more symmetric than the measured one: its cell's shape differs by strains of up to 0.2%, and its atoms are displaced by up to 0.16 Å. The measured crystal has three times as many atoms in its primitive cell.", "Measured on SrHgO2 (P3221): volume 20.14 Å³/atom (diffraction)."], "notes_on_the_results": {"notes": ["The crystal's relaxation began in space group P3_221 with 12 atoms in the primitive cell, and ended within 0.03 Å of the higher symmetry of space group R-3m.", "Through its 6 O, Sr shares edges with 6 Sr. That count leaves out Hg.", "Learned potentials relaxed some other structures of this formula and put them higher, and DFT didn't calculate them. The nearest is in space group Pnma, and is estimated to lie about 145 meV per atom higher.", "No moments survive from a start with parallel spins.", "The band gap is indirect, from the zone-boundary point k = (0, 0, 1.5) to Γ. The least direct gap lies at the zone-boundary point k = (0.5, 0, 0.5). Here k is in the reciprocal axes of the conventional cell."]}, "run_times": {"relaxation_and_ground_state": ["Our DFT code, r²SCAN single point, 4 runs: from 4 s (4 atoms, 75 k-points) to 12 s (12 atoms, 36 k-points, spin-polarised) on 4 vCPUs (AMD EPYC), summing to 28 s.", "Our DFT code, r²SCAN relaxation, 3 runs: from 5 s (4 atoms, 108 k-points, 2 steps) to 14 s (12 atoms, 36 k-points, 6 steps) on 4 vCPUs (AMD EPYC), summing to 30 s.", "Our DFT code, r²SCAN relaxation (12 atoms, 200 k-points, 2 steps): 10 s on 16 vCPUs (AMD EPYC).", "Our DFT code, r²SCAN single point with band energies, 2 runs (4 atoms, 108 k-points): 4 s (bands at 11 k-points) and 6 s (bands at 89 k-points) on 4 vCPUs (AMD EPYC).", "Our DFT code, r²SCAN+SOC single point with band energies (4 atoms, 75 k-points, bands at 9 k-points): 7 s on 4 vCPUs (AMD EPYC).", "Together these used 7.7 vCPU-minutes."]}}